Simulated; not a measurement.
{"formula": "BaMn2O(PO4)2", "space_group": "C2", "property": "orbital make-up of the electronic states", "method": {"name": "r²SCAN+U (U = 1.7 eV on Mn), with Löwdin's projections of the states", "program": "our DFT code", "known_error": "In our tests on eleven compounds of Cr to Ni, VASP's U, which acts on other orbitals than our DFT code's, gave the d states 1 to 9 points more of the valence edge, in one made the lowest empty state another band's, and moved the d states' centre up by up to 0.4 eV and the anion's p down by up to 0.6 in the five where those were compared, while another choice of orbitals often changes a share by 10 to 60% of itself."}, "notes": ["Our DFT code projects the states on free atoms' orbitals, made orthogonal by Löwdin's method, and our own script averages over energy, so counts and shares are approximate.", "A shell's centre is the mean energy of the middle 80% of its filled states, over all its element's atoms, and its marks are the means around their 10% and 90% points. Its count includes its share of the bonds, so a formally empty shell has one too.", "What a shell has below the lowest energy that is counted, as in the 2s bands of N, O and F, is left out, so its count can be short.", "Energies are from the valence-band top, and states are counted down to −12 eV, or −17 for Ba 5p. A shell may have gaps between its marks, so its centre is a mean and needn't be a level. Weight in a distant band can pull a mark far out, and the centre too.", "The U lowers the filled states of the shell that it acts on and raises the empty ones, so these figures depend on its size.", "The shares of the highest filled and the lowest empty state are means over any states that are degenerate with them. Those within 0.3 eV can differ, since a flatter band nearby can outweigh that state.", "The rest of the states lies in shells that aren't named, such as most elements' outer s, or in no orbital, as between the atoms. Most metals' empty p shells aren't projected on, so their neighbours' counts and shares take in part of that weight.", "The empty d shell of Ba is projected on for the shares, and not for the counts.", "The d shell of Ba is wide enough to take in part of the neighbours' states, so its weight in the filled states can be too high.", "These states are calculated without spin–orbit coupling, which would split Ba 5p.", "The remaining notes are on the crystal's structure and ground state.", "In our tests on oxides, the gap in r²SCAN with a U missed measured ones by 0.5 eV on average, and was about as often too wide as too narrow.", "r²SCAN+U can choose the wrong magnetic order, or give one to a crystal that really has none."], "caution": "The crystal's structure or ground state is in some doubt; see the notes after the results.", "values": {"filled_shells": {"Ba 5p": {"electrons_per_atom": 6.0, "centre_eV": -10.92, "lower_mark_eV": -11.0, "upper_mark_eV": -9.9}, "Mn 3d": {"electrons_per_atom": 4.9, "centre_eV": -3.43, "lower_mark_eV": -5.9, "upper_mark_eV": -1.0}, "P 3p": {"electrons_per_atom": 1.0, "centre_eV": -5.74, "lower_mark_eV": -6.8, "upper_mark_eV": -3.1}, "O 2p": {"electrons_per_atom": 5.1, "centre_eV": -3.44, "lower_mark_eV": -6.9, "upper_mark_eV": -1.1}}, "shares_within_0.3_eV_of_the_valence_band_top_percent": {"O 2p": 80, "Mn 3d": 18, "the rest": 2}, "shares_within_0.3_eV_of_the_conduction_band_bottom_percent": {"Mn 3d": 52, "O 2p": 39, "P 3p": 1, "Ba 5d": 1, "the rest": 8}, "shares_of_the_highest_filled_state_percent": {"O 2p": 79, "Mn 3d": 19, "the rest": 2}, "shares_of_the_lowest_empty_state_percent": {"Mn 3d": 53, "O 2p": 37, "Ba 5d": 1, "P 3p": 1, "the rest": 8}, "other_spins_edge_below_the_valence_band_top_eV": 0.87, "other_spins_edge_above_the_conduction_band_bottom_eV": 1.66, "top_and_bottom_have_opposite_spins": false}, "structure": {"cell": {"a": 8.943, "b": 4.941, "c": 8.475, "beta": 94.86}, "sites": [["Ba", "2a", 0, 0, 0], ["Mn", "4c", 0.1455, 0.4988, 0.6188], ["P", "4c", 0.166, 0.482, 0.2549], ["O", "2b", 0, 0.6784, 0.5], ["O", "4c", 0.006, 0.4436, 0.7854], ["O", "4c", 0.2125, 0.3467, 0.4187], ["O", "4c", 0.2011, 0.7869, 0.2566], ["O", "4c", 0.2524, 0.8303, 0.8668]], "relaxed_in": "r²SCAN+U (U = 1.7 eV on Mn)", "starting_structure": "a calculated one from the Materials Project"}, "ground_state": {"method": "r²SCAN+U", "program": "our DFT code", "energy_above_hull_meV_per_atom": 30, "magnetic_order": "ferromagnetic", "kind_of_order_is_decided_in_this_method": false}, "notes_on_the_results": {"notes": ["The highest energy at which Ba 5p holds most of the states is −10.74 eV, and the next band begins 1.80 eV above that.", "The remaining notes are on the crystal's structure and ground state.", "The magnetic order is undecided, since the lowest states are too close to rank with confidence.", "The electrons with a U may settle in several states, and this is the lowest that a search found in this cell."]}, "run_times": {"this_property": ["Our DFT code, r²SCAN+U single point with density of states, 2 runs (14 atoms, 108 k-points, 1,183-point k-mesh for the density of states, spin-polarised): 67 to 80 s each on 16 vCPUs (AMD EPYC).", "Of these, the runs added for the analysis of the shells (methods run: r²SCAN+U) used 18 vCPU-minutes.", "Of these, the runs added for the analysis of the band edges (methods run: r²SCAN+U) used 21 vCPU-minutes.", "A calculation may also rest on runs that weren't added for it."]}}